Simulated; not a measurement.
{"formula": "CsYbS2", "space_group": "P6_3/mmc", "property": "dielectric response", "method": {"name": "PBEsol+U (U = 5.4 eV on Yb) perturbation theory, at 0 K, in its magnetic order and averaged over that order's domains", "program": "dft", "known_error": "In our tests of PBEsol on magnetic insulators, nearly all with a U, the electronic permittivity was typically 17% above the measured one (17 crystals, whose mean errors ran from 5 to 40%), and the static one typically 15% off, mostly too high, and at worst by about 43% (19, many measured at room temperature)."}, "notes": ["HSE06, or a U, can also open a gap in a crystal that is really a metal, and an insulator's response then doesn't apply to it.", "The remaining notes are on the crystal's structure and ground state.", "r²SCAN binds trivalent Yb too weakly, by about 0.6 eV for each Yb atom beyond its usual error, and divalent YbCl₂ by 0.4, in our tests against measurement. It also puts Yb's filled 4f levels too high, which narrows the gap of a compound of divalent Yb or closes it.", "r²SCAN+rVV10 can give a metal moments that are too large, or that the real one lacks, and can choose the wrong order."], "caution": "Some of these results are doubtful; see the notes after them.", "values": {"static_permittivity": null, "electronic_permittivity": null, "ionic_permittivity": null, "refractive_index": null, "principal_refractive_indices": null, "birefringence": null, "reflectance_below_the_gap": null, "electronic_polarisability_Å3_per_formula_unit": null, "static_permittivity_tensor": null, "electronic_permittivity_tensor": null, "born_charges_e": null, "infrared_active_frequencies_cm-1": null, "permittivity_that_each_adds": null, "other_optical_frequencies_cm-1": null, "highest_polar_longitudinal_frequency_cm-1": null}, "structure": {"cell": {"a": 4.035, "c": 15.827}, "sites": [["Cs", "2c", "1/3", "2/3", 0.25], ["Yb", "2a", 0, 0, 0], ["S", "4f", "1/3", "2/3", 0.5895]], "relaxed_in": "r²SCAN+rVV10", "starting_structure": "a calculated one from the Materials Project"}, "ground_state": {"method": "r²SCAN+rVV10", "program": "dft", "energy_above_hull_meV_per_atom": 0, "magnetic_order": "antiferromagnetic"}, "notes_on_the_results": {"notes": ["In r²SCAN+rVV10 the gap is under 0.3 eV, so the crystal was relaxed again in PBEsol+U, with a U of 5.4 eV on Yb. These results are for that crystal, and the structure that is given is the one from which it began. The new cell is 2.2% smaller, and its gap on the k-mesh is 0.09 eV.", "The numbers that follow are only as calculated, and are too unsure to count as results. In PBEsol+U the gap is only 0.08 eV, under our limit of 0.1 eV, below which the response to a field may not be converged.", "Electronic permittivity ε∞, with the ions held: 7.86 in the plane of a and b and 5.95 along c, with a mean of 7.22. Well below the gap and above the vibrations, the mean gives a refractive index of 2.687, and the birefringence is 0.365, with the lower index for a field along c. The least direct gap is only 0.20 eV in PBEsol+U, whose gaps are usually too narrow, so the electronic permittivity and the figures that grow with it may be too large. In our tests r²SCAN's ε∞ was 7% above measurement in GaAs, but 29% in Cu₂O, whose band edge has d states.", "Born charges in e, as means over directions: Cs +1.44 (principal values +1.03, +1.03 and +2.25), Yb +3.20 (principal values +1.59, +4.00 and +4.00), S −2.32 (principal values −2.51, −2.51 and −1.92).", "Static permittivity, with the ions free and the cell held: 14.5 in the plane of a and b and 10.5 along c, with a mean of 13.1. Of the 5.92 that the ions add to the mean permittivity, 4.35 comes from the vibration at 185 cm⁻¹ (kinetic energy 78% S and 21% Yb), 0.84 from that at 103 cm⁻¹ (64% Cs and 26% Yb) and 0.67 from that at 225 cm⁻¹ (73% S and 27% Yb). The polar vibrations' mean frequency, weighted by what each adds and taken over inverse squares, is 163 cm⁻¹. That leaves out those under 103 cm⁻¹, which together add only 0.07.", "Optical vibrations at Γ, without the longitudinal shift, in cm⁻¹: 36 (×2), 48 (×2), 61* (×2), 71, 89, 103*, 184 (×2), 185* (×2), 200 (×2), 201 (×2), 225*, 264, 265, 266. Those marked * are infrared-active. The lowest optical vibration's kinetic energy is 78% Yb and 22% S, and the highest one's 81% S and 19% Yb. With the field that a long polar wave brings, the polar vibrations reach 263 cm⁻¹ at most, so the highest frequency is still the 266 of one that isn't polar.", "The crystal has no gap in r²SCAN+rVV10, and a separate run found one of 2.30 eV in HSE06. That gap is without spin–orbit coupling, which could narrow or close it.", "The remaining notes are on the crystal's structure and ground state.", "With an open 4f shell on Yb, the crystal may really have a gap: in our tests r²SCAN left none in NaYbS₂, to which HSE06 gave 2.2 eV."]}, "run_times": {"this_property": ["PBEsol+U single point, 4 runs (16 atoms, spin-polarised): from 40 s to 53 s (both of those: 12 k-points, light settings) on 4 vCPUs (Intel Xeon), summing to 3.2 min.", "PBEsol+U single point (16 atoms, 216 k-points, spin-polarised): 27 s on 16 vCPUs (AMD EPYC).", "PBEsol+U search for the lowest filling of the orbitals, 2 runs (16 atoms, 8 k-points, spin-polarised, light settings): 69 s to 2.6 min each on 4 vCPUs (Intel Xeon).", "PBEsol+U relaxation (16 atoms, 100 k-points, spin-polarised, 5 steps): 90 s on 16 vCPUs (AMD EPYC).", "PBEsol+U single point with band energies, 2 runs (16 atoms, 216 k-points, spin-polarised): 19 s (bands at 8 k-points) and 39 s (bands at 127 k-points) on 16 vCPUs (AMD EPYC).", "PBEsol+U DFPT Γ-point phonons, permittivity and Born charges with their ground state (16 atoms, 100 k-points, 480-point k-mesh for the field's response in a reduced basis, spin-polarised): 47 min on 32 vCPUs (Intel Xeon).", "Together these used 26 vCPU-hours."]}}